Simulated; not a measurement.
{"formula": "HfTe2", "space_group": "P-3m1", "property": "the elastic constants, and the bulk, shear and Young's moduli, in a hybrid", "method": {"name": "small strains in a hybrid, starting from the crystal as relaxed in HSEsol", "program": "dft", "run_in": "HSEsol", "as_run": ["The DFT code strained the relaxed crystal in HSEsol. Its stresses are corrected for a coarse k-mesh by runs of r²SCAN. r²SCAN has next to no gap there, so a second coarse mesh checks that correction."], "by_quantity": ["bulk modulus: HSEsol, Hill's mean"], "in_general": "The crystal is strained slightly along each independent direction, in the hybrid that relaxed it and its own magnetic order. Each cell's atoms are relaxed on a coarse k-mesh, and r²SCAN's change of stress on a fine one corrects for that, except in a magnetic or correlated insulator, or where a strain nearly closes r²SCAN's gap. The moduli are Hill's means at 0 K. The DFT code relaxes the crystal and each strained cell's atoms, and gives the stresses. Our own scripts combine them and fit the constants.", "caveats": ["Those differ slightly, which adds to the error of any difference between the runs, and can by itself fail a check."]}, "values": {"bulk_modulus_in_GPa": 24, "shear_modulus_in_GPa": 21, "Young's_modulus_in_GPa": 48}, "structure": {"cell": {"a": 3.938, "c": 6.72}, "sites": [["Hf", "1a", 0, 0, 0], ["Te", "2d", "1/3", "2/3", 0.2595]], "relaxed_in": "HSEsol", "starting_structure": "a calculated one from the Materials Project"}, "notes_on_the_results": {"notes": ["The DFT code strained the relaxed crystal in HSEsol. Its stresses are corrected for a coarse k-mesh by runs of r²SCAN. r²SCAN has next to no gap there, so a second coarse mesh checks that correction.", "Elastic constants in GPa (atoms relaxed under strains of about 2%, x along a and y in the plane of a and b): C₁₁ = 81.2, C₁₂ = 13.4, C₁₃ = 5.8, C₃₃ = 29.5, C₄₄ = 13.3, C₁₄ = −3.4.", "A polycrystal, by Hill's mean: bulk modulus 23.9 GPa, shear modulus 20.8 GPa, Young's modulus 48.3 GPa, Poisson's ratio 0.16.", "With 375 k-points on the coarse mesh in place of 288, the bulk and shear moduli are 23.8 and 20.5 GPa, and single strains' stiffnesses move by up to 3%.", "Held at HSEsol's lattice and not its own, and with its atoms relaxed, r²SCAN gives a bulk modulus of 32.7 GPa and a shear modulus of 22.4 GPa."], "on_the_method": {"caveats": ["With 375 k-points on the coarse mesh in place of 288, the bulk and shear moduli are 23.8 and 20.5 GPa, and single strains' stiffnesses move by up to 3%."]}}, "run_times": {"this_calculation": ["r²SCAN relaxation in a fixed cell for the elastic constants, 5 runs (3 atoms, 3,971 k-points): from 40 s (4 steps) to 2.8 min (5 steps) on 16 vCPUs, summing to 6.8 min.", "HSEsol relaxation in a fixed cell for the elastic constants, 4 runs (3 atoms, 288 k-points, 3 steps): 1.7 to 2.5 min each on 16 vCPUs (AMD EPYC), summing to 8.8 min.", "r²SCAN single point for the elastic constants, 8 runs (3 atoms): from 6 s (288 k-points) to 7 s (375 k-points) on 4 vCPUs (AMD EPYC), summing to 50 s.", "r²SCAN single point for the elastic constants, 4 runs (3 atoms, 3,971 k-points): 14 to 16 s each on 16 vCPUs (AMD EPYC), summing to 59 s.", "HSEsol single point for the elastic constants, 4 runs (3 atoms, 375 k-points): 56 s to 1.9 min each on 16 vCPUs, summing to 6.0 min.", "Together these used 6.1 vCPU-hours."]}}